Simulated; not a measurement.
{"formula": "Ga7S10", "space_group": "R32", "property": "electric field gradients and quadrupole couplings", "method": {"name": "r²SCAN", "program": "dft", "known_error": "In our tests on 74 crystals, 83 quadrupole couplings of various elements lay typically 10% from the measured ones, and within 25% four times in five, though small ones can be far off."}, "notes": ["The gradients are for atoms at rest. Vzz is the tensor's principal value of largest size. A coupling is the size of eQVzz/h, for the isotope's tabulated quadrupole moment Q (Stone, IAEA, INDC(NDS)-0833, 2021). A site's number counts its element's sites in the structure's order.", "The remaining notes are on the crystal's structure and ground state.", "The gap in r²SCAN is typically 20 to 30% too narrow, by our tests."], "caution": "Some of these results are doubtful; see the notes after them.", "structure": {"cell": {"a": 12.852, "c": 16.15}, "sites": [["Ga", "6c", 0, 0, 0.0759], ["Ga", "18f", 0.0073, 0.4177, 0.7498], ["Ga", "18f", 0.0781, 0.1937, 0.2732], ["S", "6c", 0, 0, 0.3257], ["S", "9d", 0.5796, 0, 0], ["S", "9e", 0.1835, 0, 0.5], ["S", "18f", 0.0322, 0.4632, 0.3889], ["S", "18f", 0.0638, 0.8754, 0.1338]], "relaxed_in": "r²SCAN", "starting_structure": "a guess, made by putting other elements into another crystal's structure, and relaxing or resizing it with learned potentials"}, "values": {"sites": {"Ga1": {"Vzz_1e21_V_per_m2": -8.29, "asymmetry": 0.0, "Vzz_axis": "along c (towards a neighbouring Ga)", "isotope": "69Ga", "quadrupole_coupling_size_MHz": 34.3, "highest_NQR_line_MHz": 17.1}, "Ga2": {"Vzz_1e21_V_per_m2": -6.05, "asymmetry": 0.98, "isotope": "69Ga", "quadrupole_coupling_size_MHz": 25.0, "highest_NQR_line_MHz": 14.4}, "Ga3": {"Vzz_1e21_V_per_m2": -6.48, "asymmetry": 0.17, "Vzz_axis": "towards a neighbouring S", "isotope": "69Ga", "quadrupole_coupling_size_MHz": 26.8, "highest_NQR_line_MHz": 13.4}, "S1": {"Vzz_1e21_V_per_m2": -9.95, "asymmetry": 0.0, "isotope": "33S", "quadrupole_coupling_size_MHz": 16.7, "highest_NQR_line_MHz": 8.35}, "S2": {"Vzz_1e21_V_per_m2": -16.1, "asymmetry": 0.62, "isotope": "33S", "quadrupole_coupling_size_MHz": 27.0, "highest_NQR_line_MHz": 14.4}, "S3": {"Vzz_1e21_V_per_m2": -15.6, "asymmetry": 0.36, "isotope": "33S", "quadrupole_coupling_size_MHz": 26.2, "highest_NQR_line_MHz": 13.4}, "S4": {"Vzz_1e21_V_per_m2": -5.78, "asymmetry": 0.2, "isotope": "33S", "quadrupole_coupling_size_MHz": 9.71, "highest_NQR_line_MHz": 4.89}, "S5": {"Vzz_1e21_V_per_m2": -9.01, "asymmetry": 0.09, "isotope": "33S", "quadrupole_coupling_size_MHz": 15.1, "highest_NQR_line_MHz": 7.57}}}, "ground_state": {"method": "r²SCAN", "program": "dft", "energy_above_hull_meV_per_atom": 5, "magnetic_order": "none"}, "notes_on_the_results": {"notes": ["By Löwdin's projections, Ga1's p orbital along the axis of Vzz holds 0.74 electrons, and the two across it 0.51 each on average; Ga2's p orbital along the axis of Vzz holds 0.57 electrons, and the two across it 0.54 each on average; Ga3's p orbital along the axis of Vzz holds 0.59 electrons, and the two across it 0.53 each on average. These counts move charge from anions to cations, so they compare only between sites with like neighbours, and to about 0.03 electron. In our tests such counts followed large changes of a gradient, but not always those of about 10%.", "Where the asymmetry is near 1, Vzz's sign and axis say little."]}, "run_times": {"this_property": ["r²SCAN single point with electric field gradients (34 atoms, 54 k-points): 23 s on 16 vCPUs (AMD EPYC).", "r²SCAN single point (34 atoms, 54 k-points): 27 s on 16 vCPUs (AMD EPYC).", "Together these used 13 vCPU-minutes."]}}